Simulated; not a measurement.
{"property": "capture of carriers at a defect's level", "host": "zinc-blende GaAs", "formula": "GaAs", "space_group": "F-43m", "defect": "Cu on a site of Ga next to an interstitial Li", "symbol": "Cu_Ga–Li_i", "level": "(0/-1)", "series": ["Capture at the levels of Cu_Ga–Li_i in zinc-blende GaAs", "Capture at the (0/-1) level of Cu_Ga in zinc-blende GaAs, alone and with a neighbouring defect", "Capture at the (0/-1) level of Li_i in zinc-blende GaAs, alone and with a neighbouring defect"], "method": "Every value is calculated by DFT, and not measured, in our plane-wave PAW DFT code. Each is under its method's name: the screened hybrid HSE06; DD-r²SCAN, which is r²SCAN with a share of 1/ε∞ = 0.086 of unscreened exact exchange; the middle-range hybrid HISS; or plain r²SCAN, whose gap is too narrow. The cell has 216 sites, on r²SCAN's lattice, with one mean-value k-point and smooth cutoffs centred on 360 eV (HSE06 and HISS) and 450 eV (DD-r²SCAN and r²SCAN). The defect's runs and the band edges take large frozen cores for As. Each charge's start came from a search of many sites, shapes and spins in r²SCAN and HSE06, on an earlier build. HSE06 relaxed those starts. To find two states that a downhill path joins, one charge's structure is then given the other charge and relaxed. Each method relaxed both states at those spins, and followed each along the line through the minima, with closed shells kept unpolarised. Lower electronic states were searched for at both minima's structures, and not at the other points. The points take a looser SCF tolerance than the default, which moved a test's energy by under 0.2 meV. Where the carrier leaves its orbital on the defect, the difference of the two curves is extended as a straight line. Levels have Kumagai and Oba's correction (Phys. Rev. B 89, 195205), and count from that method's own band edges. The ions beyond the cell are added, as a second vibration that a point charge displaces, to the relaxation energies, Huang–Rhys factors, light, barriers and cross-sections. Cross-sections follow Alkauskas, Yan and Van de Walle (Phys. Rev. B 90, 075202), on each method's anharmonic curves. All take HSE06's electron–phonon coupling with the bands within 26 meV of the edge, uncorrected for the cell's charge, and a point charge's Sommerfeld factor at HSE06's harmonic mean mass. That analysis is by our own code. There is no spin–orbit coupling, dispersion term, vibrational entropy or narrowing of the gap by vibrations.", "lab_check": {"result": "This kind missed most of the marks that were set before it was compared with measurements. Only its levels passed. The figures are HSE06's, mostly for Si, Ge and GaN, and no gate oxide or silicon nitride was checked.", "levels": "Passed in HSE06 and DD-r²SCAN, and missed in the other two. 55 of 57 were found, and missed by 0.13 eV on average (10% of the gap), and by up to 0.67. DD-r²SCAN's missed by 0.13, HISS's by 0.18 and r²SCAN's by 0.28. Differences within a host missed by 0.14 eV, which is 90% of their mean size, though those over 0.2 eV had the right sign in 93% of pairs. The only three in oxides (Ga₂O₃ and ZnO) were all about 0.4 eV too shallow (34 to 71% of their depth). HSE06's gaps of GaN and AlN are 8% too narrow, and the other hybrids' 5 to 16% too wide. Oxides' gaps may be further off.", "relaxation_energies": "Missed. 20 were too large by 0.17 eV on average (53% of the measured mean), as an offset and not a factor, and the other hybrids' were larger still. In GaN about 0.07 eV of that comes from how the measured ones are defined. Changes within a host were good to 28%, and those over 0.1 eV had the right sign in 96% of pairs. Ten phonon energies were 37% too low, largely as they leave out the ions beyond the cell.", "light": "Missed. All 16 energies were too low, by 0.45 eV on average (17%; DD-r²SCAN's missed by 12% and HISS's by 11%) and by up to 1.3 in ZnO, though changes over 0.2 eV within a host all had the right sign. Ten widths in GaN were within 11% on average, but their order was unreliable.", "cross_sections": "Missed badly. 30 of 44 got a value. The 16 that release under three times their relaxation energy were off by a median factor of 10, and by up to 10⁵. The other 14 were off by a median factor of about 6,000, and by up to 10¹⁰ or more, nearly all too low, as were all 7 at attractive centres.", "barriers": "Missed. The cross-sections' own had a value for only 11, which missed by 0.02 eV on average, or as much as their size. Of the 16 classical barriers on the curves, 8 were under 0.1 eV, and the rest were 0.12 to 2.3 eV. So a high barrier or a small cross-section here doesn't show that the real capture is slow."}, "known_error": "A random sample, of 69 levels of 25 defects, was repeated in HSE06 in a cell about twice as large, at one k-point. In gaps over 2 eV the levels moved by 0.3% of the gap on average, the relaxation energies by 1.5% of their mean and the barriers by 5% of theirs. In narrower gaps those were 1.3%, 7% and 27%, the last mostly in a few cases. Cross-sections typically moved under twofold, but at worst by over 10⁵ (in Ge). By the later, fuller set of those repeats, about one in nine distances between the minima, and one in seven Huang–Rhys factors, moved by 10% or more. Searching 26 crossings in all coordinates changed their barriers by about 20% of their mean, and lowered 5 by over 0.1 eV. In a small cell, VASP's HSE06 repeated 172 sums of the two relaxation energies to 0.3% of their mean in the wider gaps, and to 0.5% in the narrower. In one more it ended in another electronic state, and was 55% higher. A barrier that rests on an extended curve is rough. Searching 61 defects again, with three times the random moves, found a lower state at 7 of their 183 stable charges (4%).", "definitions": "Q is the mass-weighted distance along the straight line from the higher charge's minimum (x = 0) to the lower's (x = 1). A charge's relaxation energy is its energy at the other's structure above its own minimum. Its phonon energy is from the cell's curvature along Q about that minimum, and its Huang–Rhys factor counts the phonons in its relaxation. A barrier on the curves is the least classical energy at which the two states meet, with the carrier at its band's edge. Tunnelling or a crossing off the line can make a real activation energy far lower, and a repulsive centre's field adds to it. Marcus's is (released − λ)²/4λ, for the mean relaxation energy λ, where the two are within twofold. A capture is inverted if it releases more than the final charge's relaxation energy. Light's energies are vertical ones, between the level and that band's edge. They're given where they lie in the gap and both charges keep the carrier on the defect, and don't show that it glows. A width is at half height, for a Gaussian. It takes one vibration along the line for all those in the cell, and so is narrower than they would give wherever soft and stiff ones both take part. A cross-section is for direct capture by many phonons alone, into one final structure, and is the coefficient over √(3kT/m), with the density-of-states mass. It leaves out capture through excited or hydrogen-like states, other vibrations, Auger capture and light, so a real one can be far larger. The carrier is taken to be in its band, though many oxides trap holes by themselves. A host's atom between the sites, with an empty site beside it, has sometimes just swung aside by about 1 Å, with its bonds whole. A small v is a vacancy.", "notes_with_values_in_HSE06_unless_they_name_another_method": ["Some of these results are doubtful; see the notes after them."], "band_gap_eV": {"HSE06": 1.35, "DD-r²SCAN": 1.35, "HISS": 1.72, "r²SCAN": 0.96}, "level_above_valence_band_eV": {"HSE06": 0.18, "DD-r²SCAN": 0.25, "HISS": 0.2, "r²SCAN": 0.16}, "distance_between_the_minima_u½Å": {"HSE06": 1.43, "DD-r²SCAN": 1.28, "HISS": 1.63, "r²SCAN": 1.05}, "longest_move_of_an_atom_Å": {"HSE06": 0.05, "DD-r²SCAN": 0.05, "HISS": 0.07, "r²SCAN": 0.04}, "part_of_each_relaxation_energy_from_ions_beyond_the_cell_eV": 0.01, "states": [{"charge": 0, "net_spin_μB": 1, "structure_in_HSE06": "One Li lies between the sites, with 1 Cu at 2.41 Å, 3 Ga at 2.62 to 2.64 Å and 6 As at 2.68 to 2.92 Å. One Cu lies on a 4-fold site of Ga, with 4 As at 2.33 to 2.45 Å and 1 Li at 2.41 Å. Those two atoms are 2.41 Å apart.", "relaxation_is_a_rough_one_from_an_extended_curve_in": "HISS", "relaxation_energy_eV": {"HSE06": 0.06, "DD-r²SCAN": 0.05, "HISS": 0.08, "r²SCAN": 0.04}, "phonon_energy_meV": {"HSE06": 14, "DD-r²SCAN": 14, "HISS": 15, "r²SCAN": 14}, "Huang_Rhys_factor": {"HSE06": 3.5, "DD-r²SCAN": 3.1, "HISS": 4.8, "r²SCAN": 2.3}}, {"charge": -1, "net_spin_μB": 0, "structure_in_HSE06": "One Li lies between the sites, with 1 Cu at 2.37 Å, 3 Ga at 2.64 Å and 6 As at 2.68 to 2.91 Å. One Cu lies on a 4-fold site of Ga, with 4 As at 2.33 to 2.42 Å and 1 Li at 2.37 Å. Those two atoms are 2.37 Å apart.", "relaxation_energy_eV": {"HSE06": 0.07, "DD-r²SCAN": 0.07, "HISS": 0.1, "r²SCAN": 0.05}, "phonon_energy_meV": {"HSE06": 16, "DD-r²SCAN": 16, "HISS": 17, "r²SCAN": 16}, "Huang_Rhys_factor": {"HSE06": 4.2, "DD-r²SCAN": 3.5, "HISS": 5.7, "r²SCAN": 2.5}}], "electron_capture": {"reaction": "Cu_Ga–Li_i(0) + e⁻ → Cu_Ga–Li_i(-1)", "centre": "neutral", "energy_released_eV": {"HSE06": 1.17, "DD-r²SCAN": 1.09, "HISS": 1.51, "r²SCAN": 0.8}, "barrier_rests_on_an_extended_curve_in": "HSE06 and r²SCAN", "barrier_on_the_curves_eV": {"HSE06": "over 2.5", "DD-r²SCAN": "over 2.5", "HISS": "over 2.5", "r²SCAN": 1.68}, "Marcus's_barrier_eV": {"HSE06": "over 2.5", "DD-r²SCAN": "over 2.5", "HISS": "over 2.5", "r²SCAN": "over 2.5"}, "emitted_light_eV": {"HSE06": 1.1, "DD-r²SCAN": 1.03, "HISS": 1.41, "r²SCAN": 0.75}, "its_width_at_0_K_eV": {"HSE06": 0.09, "DD-r²SCAN": 0.09, "HISS": 0.11, "r²SCAN": 0.08}, "absorbed_light_that_frees_the_carrier_eV": {"HSE06": 1.23, "DD-r²SCAN": 1.15, "r²SCAN": 0.84}, "doubts_on_the_cross_section": "In HSE06 the capture releases over three times its relaxation energy, where one vibration gives far too little, and other routes usually take over.", "direct_multiphonon_cross_section_at_300_K_cm²": {"HSE06": "under 1e-24", "DD-r²SCAN": "under 1e-24", "HISS": "under 1e-24", "r²SCAN": "under 1e-24"}, "in_HSE06": {"coupling_eV_per_u½Å": 0.0024, "coupling_taken_at": "Cu_Ga–Li_i(0)", "Sommerfeld_factor_at_300_K": 1.0}}, "hole_capture": {"reaction": "Cu_Ga–Li_i(-1) + h⁺ → Cu_Ga–Li_i(0)", "centre": "attractive", "energy_released_eV": {"HSE06": 0.18, "DD-r²SCAN": 0.25, "HISS": 0.2, "r²SCAN": 0.16}, "barrier_rests_on_an_extended_curve_in": "HSE06, DD-r²SCAN, HISS and r²SCAN", "barrier_on_the_curves_eV": {"HSE06": 0.09, "DD-r²SCAN": 0.24, "HISS": 0.06, "r²SCAN": 0.09}, "Marcus's_barrier_eV": {"HSE06": 0.05, "DD-r²SCAN": 0.16, "HISS": 0.03, "r²SCAN": 0.07}, "emitted_light_eV": {"HSE06": 0.12, "DD-r²SCAN": 0.2, "r²SCAN": 0.12}, "its_width_at_0_K_eV": {"HSE06": 0.07, "DD-r²SCAN": 0.07, "r²SCAN": 0.07}, "absorbed_light_that_frees_the_carrier_eV": {"HSE06": 0.25, "DD-r²SCAN": 0.32, "HISS": 0.31, "r²SCAN": 0.21}, "no_cross_section": "No usable electron–phonon coupling was obtained."}, "agreement_between_methods": {"the_level_lies": {"in the gap's lower half": "HSE06, DD-r²SCAN, HISS and r²SCAN"}, "the_lower_barrier_on_the_curves_is": {"the hole's": "HSE06, DD-r²SCAN, HISS and r²SCAN"}, "the_electron's_capture_is": {"inverted": "HSE06, DD-r²SCAN, HISS and r²SCAN"}, "the_hole's_capture_is": {"inverted": "HSE06, DD-r²SCAN, HISS and r²SCAN"}, "range_of_λ_among_the_hybrids_as_percent_of_its_mean": 45}, "atoms_in_HSE06": {"orbital_that_takes_the_carrier": "By Löwdin's projections at x = 0.5 and one k-point, which can make like atoms differ, it has 15% on As4 (mostly p), 10% on Cu1 (mostly d), 5% on As1 (mostly p) and 5% on As2 (mostly p), and 27% on the half of the atoms that is furthest from the defect.", "bonds_and_near_distances_that_change_most_Å_from_0_to_-1": ["As4–Li1 2.742 → 2.683", "As5–Li1 2.868 → 2.911", "As1–Ga4 2.449 → 2.413", "As4–Ga2 2.485 → 2.450", "Li1–Cu1 2.409 → 2.375", "As4–Cu1 2.454 → 2.424"], "columns": "atom | place at x = 0, in Å from the defect's middle | move to x = 1, in Å | moments at x = 0 and 1, in μB | Bader charges likewise", "nearest_atoms": ["Cu1 | -0.69 -0.70 0.69 | 0.01 0.03 0.03 | 0.14 0.00 | 0.14 0.11", "Li1 | 0.69 0.70 -0.69 | 0.00 -0.01 0.05 | 0.00 0.00 | 0.86 0.86", "As1 | -2.02 -1.99 2.11 | -0.01 -0.02 -0.04 | 0.06 0.00 | -0.72 -0.73", "As2 | 0.80 -1.98 -0.72 | -0.04 -0.01 0.00 | 0.05 0.00 | -0.80 -0.81", "As3 | -1.99 0.78 -0.71 | 0.00 -0.01 0.00 | 0.02 0.00 | -0.82 -0.80", "As4 | 0.76 0.74 2.05 | 0.00 0.02 -0.01 | 0.15 0.00 | -0.74 -0.81", "Ga1 | -0.76 2.27 -2.23 | 0.00 -0.01 0.02 | 0.00 0.00 | 0.72 0.72", "Ga2 | 2.25 2.25 0.75 | 0.01 0.01 0.05 | 0.02 0.00 | 0.71 0.72", "Ga3 | 2.27 -0.73 -2.23 | -0.02 -0.01 0.02 | 0.00 0.00 | 0.72 0.72", "As5 | 0.79 0.80 -3.56 | 0.00 0.00 0.01 | 0.00 0.00 | -0.88 -0.88", "As6 | 0.78 3.61 -0.76 | 0.01 0.00 0.01 | 0.00 0.00 | -0.87 -0.88", "As7 | 3.61 0.80 -0.76 | -0.01 0.01 0.01 | 0.01 0.00 | -0.87 -0.88", "Ga4 | -3.43 -3.41 0.70 | -0.01 -0.02 0.01 | 0.02 0.00 | 0.80 0.81"]}, "curves_in_HSE06": {"columns": "x | Q in u½Å | the cell's energy in eV above its own minimum, of Cu_Ga–Li_i(0) | of Cu_Ga–Li_i(-1). Brackets mark a point that the curve leaves out, as one charge's electrons are changing their state there or before it, and a dash one that wasn't obtained.", "points": ["-7.26 | -10.41 | 2.588 | (3.653)", "-5.32 | -7.62 | 1.395 | 2.203", "-3.52 | -5.05 | 0.607 | 1.158", "-1.78 | -2.56 | 0.151 | 0.449", "0.00 | 0.00 | 0.000 | 0.059", "0.25 | 0.36 | 0.003 | 0.034", "0.50 | 0.72 | 0.011 | 0.015", "0.75 | 1.08 | 0.024 | 0.004", "1.00 | 1.43 | 0.042 | 0.000", "2.53 | 3.63 | (0.219) | 0.143", "4.12 | 5.91 | – | 0.606", "5.72 | 8.20 | – | 1.405", "7.38 | 10.59 | – | 2.604"]}, "host_crystal": {"primitive_cell_Å": ["2.8340 -2.8341 0.0000", "-2.8340 0.0000 -2.8340", "2.8340 2.8341 0.0000"], "supercell_matrix": [[3, 6, 3], [3, 0, 3], [3, 0, -3]], "nearest_image_Å": 17, "means_over_directions_in_r²SCAN": {"optical_permittivity": 11.67, "static_permittivity": 13.6, "mean_longitudinal_optical_phonon_meV": 36}, "masses_of_one_band_and_valley_in_HSE06": {"electron": {"density_of_states": 0.061, "harmonic_mean": 0.061}, "hole": {"density_of_states": 0.58, "harmonic_mean": 0.13}}}, "notes_on_the_results": {"notes_with_values_in_HSE06_unless_they_name_another_method": ["In HSE06 and DD-r²SCAN part of the carrier's orbital lies far from the defect's middle, so its values may depend on the cell's size.", "In r²SCAN the carrier's orbital reaches across much of the cell, so its values may depend on the cell's size.", "In this host bonds that should be equal can come out slightly unequal. "]}, "run_times": ["HSE06 relaxation and search for lower electronic states in our DFT code, 3 runs (217 atoms): 33 to 55 s each on one H100.", "HSE06 in our DFT code: both charges' relaxations, the points of both curves, and the searches for lower electronic states (217 atoms): 386 s on one H100.", "HSE06 relaxation of the perfect supercell, and band edges in the primitive cell, in our DFT code (216 atoms): 17 s on one H200.", "HSE06 electron–phonon couplings with the band edges in our DFT code (217 atoms): 204 s on one H100.", "DD-r²SCAN in our DFT code: both charges' relaxations, the points of both curves, and the searches for lower electronic states (217 atoms): 467 s on one H100.", "DD-r²SCAN relaxation of the perfect supercell, and band edges in the primitive cell, in our DFT code (216 atoms): 23 s on one H100.", "HISS in our DFT code: both charges' relaxations, the points of both curves, and the searches for lower electronic states (217 atoms): 439 s on one H100.", "HISS relaxation of the perfect supercell, and band edges in the primitive cell, in our DFT code (216 atoms): 28 s on one H200.", "r²SCAN in our DFT code: both charges' relaxations, the points of both curves, and the searches for lower electronic states (217 atoms): 2,857 s on 32 vCPUs (AMD EPYC 9755).", "r²SCAN relaxation of the perfect supercell, and band edges in the primitive cell, in our DFT code (216 atoms): 41 s on 32 vCPUs (AMD EPYC)."]}